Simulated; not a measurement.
{"formula": "Fe4Co2SnSi", "space_group": "P-4m2", "property": "plasma frequency and Fermi velocity", "method": {"name": "r²SCAN", "program": "The DFT code and BoltzTraP2 26.3.1", "known_error": "In our tests on 28 metals, its plasma frequencies missed the measured ones by 13% in the median and were mostly too high, most of all in the magnets Fe and FeSn, at 1.7 and 2.6 times the measured."}, "notes": ["BoltzTraP2 interpolated the bands from 1248 irreducible k-points. The sums over the Fermi surface are at 300 K, without spin–orbit coupling. The plasma frequency is Drude's, unscreened. All electrons are taken to have one mean free path λ, which isn't calculated. Correlations that make electrons heavier are left out.", "These are the figures of the magnetic order that is given, and can change much with that order.", "The remaining notes are on the crystal's structure and ground state.", "r²SCAN puts the magnetic metals Cr, Fe and Co too low in energy beside many of their compounds, so one that has been made can seem unstable, most of all where that element is among its competing phases. r²SCAN puts grey tin, the reference for Sn, about 0.1 eV per atom too far below white tin, the metal (against the real difference in Mehl et al., arXiv:2010.07168). So a metal's formation energy can be about 0.1 eV too high for each Sn atom, as our fit to measured intermetallics also finds, with a wide scatter. That changes its energy above the hull only where elemental Sn is a competing phase.", "r²SCAN can give a metal moments that are too large, or that the real one lacks, and can choose the wrong order."], "values": {"plasma_frequency_eV": 5.45, "rms_fermi_velocity_1e5_m_per_s": 4.73, "resistivity_times_mean_free_path_1e-16_ohm_m2": 10.3, "lowest_plasma_frequency_eV": 5.21, "highest_plasma_frequency_eV": 5.56, "resistivity_times_mean_free_path_along_best_axis_1e-16_ohm_m2": 9.88, "resistivity_times_mean_free_path_along_worst_axis_1e-16_ohm_m2": 11.3, "spin_polarisation_of_current_percent": 82}, "structure": {"cell": {"a": 4.063, "c": 5.857}, "sites": [["Fe", "1a", 0, 0, 0], ["Fe", "1c", 0.5, 0.5, 0.5], ["Fe", "2g", 0, 0.5, 0.2688], ["Co", "2g", 0, 0.5, 0.7289], ["Sn", "1b", 0.5, 0.5, 0], ["Si", "1d", 0, 0, 0.5]], "relaxed_in": "r²SCAN", "starting_structure": "a calculated one from the Open Quantum Materials Database"}, "ground_state": {"method": "r²SCAN", "program": "dft", "energy_above_hull_meV_per_atom": 136, "magnetic_order": "ferromagnetic"}, "notes_on_the_results": {"notes": ["The plasma frequency is 5.56 eV in the ab plane and 5.21 along c, with a root mean square of 5.45.", "The resistivity times λ is 9.88 × 10⁻¹⁶ Ω m² in the ab plane and 11.3 along c, with a harmonic mean of 10.3.", "The mean plasma frequency is 5.20 eV for the majority spin and 1.62 eV for the minority spin, which add in squares. In these sums the two spins have 0.19 and 0.42 states per eV and atom, with root-mean-square velocities of 8.05 and 1.70 × 10⁵ m/s. With one relaxation time, the current's spin polarisation is 82%, in favour of the majority spin."]}, "run_times": {"this_property": ["r²SCAN single point with band energies, 9 runs (8 atoms, 864 k-points, spin-polarised): from 20 s (bands at 84 k-points) to 41 s (bands at 416 k-points) on 16 vCPUs, summing to 4.3 min.", "BoltzTraP2, band interpolation and Boltzmann transport, 4 runs (8 atoms): from 19 s (12 bands, 205 irreducible k-points) to 43 s (11 bands, 1,248 irreducible k-points) on 4 vCPUs (AMD EPYC), summing to 1.9 min.", "Together these used 76 vCPU-minutes."]}}